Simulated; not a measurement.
{"formula": "RbSnP2S7", "space_group": "C2", "property": "band gap", "method": {"name": "HSE06, without phonons or spin–orbit coupling, but for the values that name the coupling", "program": "dft", "known_error": "We have no test on such magnets, and in our tests on 44 magnetic insulators of 3d metals HSE06 missed the measured gap by 0.7 eV on average."}, "notes": ["Whether the gap is direct is judged in the zone of the magnetic cell, which is twice as large as the crystal's primitive cell and folds its bands.", "That is with the moments along c, and is only an estimate, since a magnet's band edges may be other states in the two methods.", "The remaining notes are on the crystal's structure and ground state.", "r²SCAN+rVV10 can choose the wrong magnetic order, or give one to a crystal that really has none."], "caution": "The crystal's structure or ground state is in some doubt; see the notes after the results.", "structure": {"cell": {"a": 8.852, "b": 10.077, "c": 6.363, "beta": 98.4}, "sites": [["Rb", "2a", 0, 0, 0], ["Sn", "2b", 0, 0.6102, 0.5], ["P", "4c", 0.1931, 0.2663, 0.5943], ["S", "2b", 0, 0.139, 0.5], ["S", "4c", 0.1333, 0.4223, 0.7632], ["S", "4c", 0.1729, 0.6498, 0.1946], ["S", "4c", 0.2083, 0.7997, 0.6666]], "relaxed_in": "r²SCAN+rVV10", "starting_structure": "a calculated one from the Alexandria database"}, "values": {"band_gap_eV": 0.51, "gap_type": "indirect", "least_direct_gap_eV": 0.71, "band_gap_with_spin_orbit_eV": 0.5, "sizes_of_the_largest_moments_within_atomic_spheres_μB": {"Sn": 0.2}}, "ground_state": {"method": "r²SCAN+rVV10", "program": "dft", "energy_above_hull_meV_per_atom": 45, "band_gap_eV": 0.09, "band_gap_with_spin_orbit_eV": 0.08, "magnetic_order": "antiferromagnetic"}, "notes_on_the_results": {"notes": ["The gap with spin–orbit coupling is HSE06's, less the 0.01 eV that the coupling takes from the gap in r²SCAN+rVV10 on this structure.", "The coupling changes the ground state's gap by at most a third, and on average narrows its direct gaps by under a third of the least one, so the bands are taken not to be inverted by it.", "The remaining notes are on the crystal's structure and ground state.", "The crystal's relaxation moved far from the starting structure."]}, "run_times": {"this_property": ["HSE06 single point with band energies, 3 runs (22 atoms, 16 k-points, spin-polarised): from 2.4 min (bands at 4 k-points) to 7.2 min (bands at 16 k-points) on 16 vCPUs (Intel Xeon), summing to 15 min."]}}